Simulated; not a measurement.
{"formula": "KBC3F5", "space_group": "P2_1/c", "property": "orbital make-up of the electronic states", "method": {"name": "r²SCAN, with Löwdin's projections of the states", "program": "our DFT code", "known_error": "In our tests on 61 crystals, our DFT code and VASP agreed within 0.05 eV on a centre and 1 point on a share nine times in ten, but another choice of orbitals often changes a share by 10 to 60% of itself, and typically moves a centre by 0.1 eV, or by 0.3 for an early metal's d and 0.7 for a metal's p."}, "notes": ["Our DFT code projects the states on free atoms' orbitals, made orthogonal by Löwdin's method, and our own script averages over energy, so counts and shares are approximate.", "A shell's centre is the mean energy of the middle 80% of its filled states, over all its element's atoms, and its marks are the means around their 10% and 90% points. Its count includes its share of the bonds, so a formally empty shell has one too.", "What a shell has below the lowest energy that is counted, as in the 2s bands of N, O and F, is left out, so its count can be short.", "Energies are from the valence-band top, and states are counted down to −12 eV, or −17 for K 3p. A shell may have gaps between its marks, so its centre is a mean and needn't be a level. Weight in a distant band can pull a mark far out, and the centre too.", "The shares of the highest filled and the lowest empty state are means over any states that are degenerate with them. Those within 0.3 eV can differ, since a flatter band nearby can outweigh that state.", "The rest of the states lies in shells that aren't named, such as most elements' outer s, or in no orbital, as between the atoms. Most metals' empty p shells aren't projected on, so their neighbours' counts and shares take in part of that weight.", "The remaining notes are on the crystal's structure and ground state.", "The gap of a halide in r²SCAN is typically 25 to 35% too narrow, by our tests."], "values": {"filled_shells": {"K 3p": {"electrons_per_atom": 6.0, "centre_eV": -11.85, "lower_mark_eV": -11.9, "upper_mark_eV": -11.8}, "B 2p": {"electrons_per_atom": 1.0, "centre_eV": -5.93, "lower_mark_eV": -8.2, "upper_mark_eV": -2.6}, "C 2p": {"electrons_per_atom": 2.5, "centre_eV": -4.81, "lower_mark_eV": -9.9, "upper_mark_eV": -0.3}, "F 2p": {"electrons_per_atom": 5.4, "centre_eV": -5.01, "lower_mark_eV": -8.2, "upper_mark_eV": -2.8}}, "shares_within_0.3_eV_of_the_valence_band_top_percent": {"C 2p": 78, "F 2p": 20, "the rest": 1}, "shares_within_0.3_eV_of_the_conduction_band_bottom_percent": {"C 2p": 84, "F 2p": 6, "B 2p": 4, "the rest": 5}, "shares_of_the_highest_filled_state_percent": {"C 2p": 79, "F 2p": 19, "the rest": 1}, "shares_of_the_lowest_empty_state_percent": {"C 2p": 84, "F 2p": 7, "B 2p": 4, "the rest": 5}}, "structure": {"cell": {"a": 7.05, "b": 15.9, "c": 10.106, "beta": 117.13}, "sites": [["K", "4e", 0.1767, 0.0983, 0.4473], ["K", "4e", 0.2972, 0.7496, 0.9439], ["B", "4e", 0.288, 0.2356, 0.171], ["B", "4e", 0.393, 0.5822, 0.1801], ["C", "4e", 0.0677, 0.0611, 0.8644], ["C", "4e", 0.1109, 0.1367, 0.9407], ["C", "4e", 0.1847, 0.5085, 0.4369], ["C", "4e", 0.2687, 0.1464, 0.0858], ["C", "4e", 0.3475, 0.5004, 0.5804], ["C", "4e", 0.3985, 0.0753, 0.1573], ["F", "4e", 0.0182, 0.7012, 0.636], ["F", "4e", 0.0899, 0.5548, 0.7745], ["F", "4e", 0.0932, 0.2188, 0.6079], ["F", "4e", 0.1381, 0.584, 0.3691], ["F", "4e", 0.2413, 0.5171, 0.1543], ["F", "4e", 0.2822, 0.6587, 0.1692], ["F", "4e", 0.3378, 0.2224, 0.3217], ["F", "4e", 0.444, 0.579, 0.0598], ["F", "4e", 0.4419, 0.2098, 0.6636], ["F", "4e", 0.4513, 0.5726, 0.6417]], "relaxed_in": "r²SCAN", "starting_structure": "a measured one from the Crystallography Open Database"}, "ground_state": {"method": "r²SCAN", "program": "our DFT code", "energy_above_hull_meV_per_atom": 348, "magnetic_order": "none"}, "notes_on_the_results": {"notes": ["The highest energy at which K 3p holds most of the states is −11.76 eV, and the next band begins 0.80 eV above that."]}, "run_times": {"this_property": ["Our DFT code, r²SCAN single point with density of states (80 atoms, 36 k-points, 224-point k-mesh for the density of states): 7.7 min on 16 vCPUs (Intel Xeon)."]}}